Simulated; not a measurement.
{"formula": "K2Tl(HF2)F4", "space_group": "P-1", "property": "band gap", "method": {"name": "HSE06, without phonons or spin–orbit coupling, but for the values that name the coupling", "program": "dft"}, "notes": ["The change that spin–orbit coupling makes to the gap is from HSE06 made self-consistent with it.", "Coordinates of k are in the reciprocal axes of the conventional cell."], "caution": "The crystal's structure or ground state is in some doubt; see the notes after the results.", "values": {"band_gap_eV": 4.86, "gap_type": "indirect", "valence_top_at": "zone-boundary point k = (0.5, −0.5, 0)", "conduction_bottom_at": "Γ", "least_direct_gap_eV": 5.12, "least_direct_gap_at": "Γ", "band_gap_with_spin_orbit_eV": 4.84, "least_direct_gap_with_spin_orbit_eV": 5.11}, "structure": {"cell": {"a": 3.878, "b": 7.096, "c": 6.309, "alpha": 118.59, "beta": 91.47, "gamma": 99.61}, "sites": [["K", "2i", 0.4017, 0.6888, 0.3033], ["Tl", "1a", 0, 0, 0], ["H", "1g", 0, 0.5, 0.5], ["F", "2i", 0.1127, 0.3465, 0.4354], ["F", "2i", 0.1019, 0.2849, 0.9653], ["F", "2i", 0.5043, 0.0342, 0.2203]], "relaxed_in": "r²SCAN", "starting_structure": "a calculated one from the Alexandria database"}, "ground_state": {"method": "r²SCAN", "program": "dft", "energy_above_hull_meV_per_atom": 52, "band_gap_eV": 3.63, "band_gap_with_spin_orbit_eV": 3.62, "magnetic_order": "none"}, "notes_on_the_results": {"notes": ["The remaining notes are on the crystal's structure and ground state.", "The crystal's relaxation moved far from the starting structure."], "on_the_method": {"known_error": "In our tests on ten ionic halides to which it gave 4 to 6 eV, HSE06 was 1.1 to 2.6 eV narrower than the measured band gap."}}, "run_times": {"this_property": ["HSE06 single point with band energies, 2 runs (10 atoms): 5 s (40 k-points, bands at 1 k-point) and 13 s (45 k-points, bands at 7 k-points) on 16 vCPUs.", "HSE06+SOC single point with band energies (10 atoms, 40 k-points, bands at 1 k-point): 26 s on 16 vCPUs (AMD EPYC).", "Together these used 12 vCPU-minutes."]}}